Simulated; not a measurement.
{"material": "amorphous SiO₂/largely crystalline HfO₂ with an oxide layer of 75% V and 25% Zr", "family": "dipole layers between amorphous silica and largely crystalline hafnia", "design": {"dopant": "Zr", "codopant": "V", "share": 75}, "added_cations_1e14_per_cm2": {"V": 5.44, "Zr": 1.81}, "method": "Learned potentials made this structure. NEP89 quenched the two films, and PET-MAD relaxed them, and then, with every mass set to 25 u, melted the middle of the stack at 5000 K, held it at 3200 K for 4.5 ps, cooled it to 1400 K in 9 ps and then to 100 K, and relaxed it. r²SCAN at 500 eV (PAW, Γ point, dipole correction) then relaxed it for up to 12 steps, towards 0.12 eV/Å. Atoms tagged 0 stayed where the potentials put them, and those tagged 2 moved as one body. The undoped stacks' and crystalline oxides' values were calculated beforehand in the DFT code, with the same PAW files. A threshold shift is the vacuum step of a blank, which is the same stack with a layer of HfO₂, less this stack's.", "check_against_measurements": "This method missed its check: for six elements, differences between mean shifts were 0.32 V off, where 0.25 was allowed and predicting no change gives 0.44. That supports a large change's direction, and not its size. The other quantities are unchecked. No measured shift was compared for V. No measured shift was compared for Zr.", "limits": "There is no silicon channel, gate metal or fixed charge, and the layer was put at the interface by hand. The potentials have no explicit long-range electrostatics. PET-MAD's energies favour large dipoles more than r²SCAN's do, so it probably exaggerates differences between layers. The slab's free faces can set its gap. The melt's height is fixed by an assumed volume for each oxide, which the added thickness mostly repeats.", "note": "This is one small glass. Its step scatters from glass to glass by 0.6 to 1.2 V, depending on the layer, so only the mean of many is a prediction. A state's shares are as the DFT code divides it among the atoms, and another division would give other shares.", "zero_of_the_shifts": "The blank only adds HfO₂ to HfO₂, which should shift nothing, yet its vacuum step lies 0.26 ± 0.05 V from that of the stack with no layer, for an unknown cause. So the zero of these shifts is unsure by about that much, and those from the blank were mostly more negative than the measured ones. This layer's mean shift is negative from the blank and positive from the stack with no layer, so the calculation doesn't show which way it moves a threshold.", "threshold_shift_of_all_cells_V": {"mean": -0.141, "standard_error": 0.065, "cells": 125, "mean_from_the_stack_with_no_layer": 0.126}, "r2SCAN": {"vacuum_step_hafnia_less_silica_eV": -0.91, "slab_gap_eV": 1.623, "highest_filled_state_shares": {"O": 0.95, "Si": 0.0, "Hf": 0.05, "Zr": 0.0, "V": 0.0}, "lowest_empty_state_shares": {"O": 0.25, "Si": 0.0, "Hf": 0.03, "Zr": 0.0, "V": 0.72}, "threshold_shift_V": -0.485, "largest_force_left_eV_per_angstrom": 0.103, "dopants": {"V": {"effective_coordination_number": 3.84, "oxygen_bond_angstrom": 1.714, "share_of_its_oxygens_on_Si": 0.17, "share_of_its_oxygens_on_Hf": 0.62}, "Zr": {"effective_coordination_number": 5.48, "oxygen_bond_angstrom": 2.075, "share_of_its_oxygens_on_Si": 0.25, "share_of_its_oxygens_on_Hf": 0.33}}, "Si_O_Si_bridges": 44, "oxygens_on_one_Si": 8, "O_O_bonds": 0}, "structure_from_the_learned_potentials": {"cell_angstrom": [10.5, 10.5, 30.0], "elements": "O O Si O Si O O O O O Si Si O O O O O O O Si O O Si O O O O O Si O O O O Si O Si O Si O O Si O O O Si O O O Si O Si Si Si Si Si O O O O O O O O O Si Si Si Si O Si O Si O O O Hf O O O O O O O Hf Hf O O O O O Hf Hf O O O O O O Hf Hf O O Hf O Hf O O Hf Hf O Hf Hf O O Hf O Hf O O Hf O O O O O O Hf O Hf O O Hf O O O Hf O Hf Hf O O Hf Hf O O O Zr V O V O V O O V O O O V O O Zr O O O O V O O O O", "tags": "111011001000011111000100110010101011101010011011010000000011000001111111212212121112222111212211112111111221122112221222212122221122111211222112111111111111111111111111111", "positions_angstrom": [[1.652, 3.704, 11.915], [10.1, 4.676, 9.497], [1.3, 0.678, 9.429], [2.556, 7.418, 8.795], [9.009, 2.365, 12.49], [5.88, 5.656, 11.849], [2.048, 0.667, 7.968], [3.734, 3.728, 6.034], [1.376, 9.614, 9.907], [0.396, 8.59, 7.75], [4.088, 7.032, 8.445], [5.14, 9.681, 6.916], [4.251, 5.845, 7.357], [10.492, 1.717, 12.427], [5.175, 10.213, 12.657], [7.363, 4.626, 14.662], [0.034, 7.356, 9.801], [0.312, 5.843, 11.67], [7.866, 5.01, 7.645], [4.957, 4.532, 6.719], [5.914, 10.472, 8.117], [8.209, 10.479, 9.438], [1.022, 4.642, 8.608], [4.654, 8.32, 7.655], [8.423, 2.132, 10.985], [6.183, 9.087, 10.276], [7.579, 8.41, 7.946], [7.849, 2.363, 8.385], [8.832, 5.068, 14.038], [9.134, 9.117, 5.874], [10.062, 5.091, 15.108], [1.551, 3.405, 7.696], [6.906, 4.308, 9.97], [1.189, 8.236, 9.098], [7.2, 8.488, 12.541], [9.776, 6.058, 10.388], [4.626, 7.887, 12.098], [7.139, 3.821, 8.465], [3.051, 5.898, 11.957], [9.204, 5.132, 5.502], [1.763, 5.162, 11.34], [6.347, 9.361, 5.84], [3.873, 10.435, 6.242], [2.113, 5.028, 9.731], [5.833, 8.949, 11.84], [7.524, 7.031, 5.759], [0.727, 5.362, 17.667], [10.325, 1.366, 9.226], [2.306, 0.413, 6.384], [1.993, 1.444, 10.697], [7.704, 5.474, 6.097], [7.001, 9.549, 8.94], [0.225, 5.644, 5.89], [2.143, 3.384, 6.154], [7.676, 8.526, 6.321], [5.615, 3.677, 7.936], [6.231, 4.824, 5.69], [2.024, 1.841, 5.651], [5.323, 6.561, 9.532], [9.068, 3.964, 12.859], [0.423, 7.21, 5.434], [0.58, 5.734, 7.484], [1.295, 9.807, 5.719], [1.266, 4.502, 5.325], [0.193, 8.676, 6.159], [4.52, 6.323, 12.451], [7.882, 7.963, 13.922], [8.722, 1.506, 9.514], [8.158, 6.394, 10.507], [6.575, 5.824, 10.393], [2.335, 1.919, 13.483], [1.525, 2.129, 12.118], [9.256, 6.84, 22.84], [9.136, 5.347, 19.043], [7.506, 9.593, 24.613], [5.758, 8.304, 24.234], [0.416, 8.29, 20.612], [2.26, 4.32, 22.65], [3.737, 5.57, 21.089], [4.01, 1.91, 24.672], [0.636, 3.104, 20.33], [3.888, 8.352, 20.797], [10.12, 7.7, 17.268], [9.262, 3.061, 24.238], [0.507, 0.476, 23.139], [5.764, 4.312, 22.653], [0.511, 1.91, 24.667], [5.578, 5.485, 19.093], [1.27, 9.587, 16.242], [9.874, 10.111, 18.467], [9.256, 8.305, 24.232], [7.312, 6.314, 19.44], [4.003, 9.594, 24.608], [7.507, 7.152, 24.66], [2.968, 5.1, 18.789], [7.462, 7.189, 17.482], [5.266, 4.899, 16.414], [0.59, 0.298, 21.042], [7.508, 5.721, 23.134], [9.479, 9.805, 20.498], [3.609, 2.766, 19.571], [3.867, 0.304, 20.716], [5.637, 9.694, 20.567], [6.115, 10.287, 15.264], [2.155, 9.357, 20.542], [4.005, 7.154, 24.66], [4.008, 4.349, 24.606], [0.227, 6.725, 19.25], [2.347, 4.089, 20.51], [0.503, 9.595, 24.604], [4.006, 5.723, 23.134], [4.09, 6.8, 19.543], [7.702, 5.39, 21.094], [7.512, 1.908, 24.675], [4.008, 0.476, 23.146], [0.509, 4.351, 24.601], [4.524, 4.019, 18.134], [5.762, 9.563, 22.655], [2.258, 6.842, 22.836], [5.762, 3.058, 24.24], [2.26, 1.59, 22.852], [2.125, 10.185, 18.67], [5.757, 6.836, 22.843], [8.778, 7.958, 19.525], [2.255, 9.566, 22.65], [9.26, 4.315, 22.65], [2.261, 3.062, 24.236], [5.761, 1.587, 22.858], [2.804, 8.459, 17.078], [5.869, 0.712, 19.081], [9.258, 1.591, 22.854], [7.509, 0.473, 23.147], [0.602, 5.56, 20.851], [9.997, 0.951, 16.115], [4.647, 5.903, 14.014], [2.257, 8.306, 24.229], [4.836, 3.216, 14.456], [3.739, 0.972, 18.503], [0.507, 5.725, 23.128], [7.512, 4.349, 24.608], [9.252, 9.566, 22.653], [9.389, 3.97, 20.53], [5.909, 8.423, 16.586], [0.508, 7.155, 24.656], [4.196, 8.505, 15.154], [2.172, 7.622, 18.876], [3.042, 2.436, 15.27], [8.724, 8.415, 17.762], [6.719, 7.584, 14.98], [5.608, 4.672, 14.818], [8.69, 6.605, 13.533], [1.059, 5.466, 16.056], [4.446, 7.282, 17.477], [3.568, 0.455, 14.96], [7.195, 1.877, 18.628], [8.498, 2.286, 19.734], [4.286, 2.313, 17.026], [8.182, 1.61, 13.664], [0.659, 0.329, 17.172], [1.902, 1.558, 17.059], [6.389, 3.306, 18.635], [8.178, 0.482, 15.288], [6.069, 7.961, 19.689], [7.675, 9.588, 17.014], [7.551, 10.374, 20.971], [8.735, 9.213, 14.506], [4.699, 9.95, 14.371], [7.626, 1.671, 17.021], [4.375, 9.783, 17.472], [1.91, 6.919, 15.906], [2.177, 4.188, 15.696]]}, "structure_after_r2SCAN": {"cell_angstrom": [10.5, 10.5, 30.0], "elements": "O O Si O Si O O O O O Si Si O O O O O O O Si O O Si O O O O O Si O O O O Si O Si O Si O O Si O O O Si O O O Si O Si Si Si Si Si O O O O O O O O O Si Si Si Si O Si O Si O O O Hf O O O O O O O Hf Hf O O O O O Hf Hf O O O O O O Hf Hf O O Hf O Hf O O Hf Hf O Hf Hf O O Hf O Hf O O Hf O O O O O O Hf O Hf O O Hf O O O Hf O Hf Hf O O Hf Hf O O O Zr V O V O V O O V O O O V O O Zr O O O O V O O O O", "tags": "111011001000011111000100110010101011101010011011010000000011000001111111212212121112222111212211112111111221122112221222212122221122111211222112111111111111111111111111111", "positions_angstrom": [[1.892, 3.692, 12.007], [10.106, 4.648, 9.486], [1.307, 0.681, 9.419], [2.556, 7.418, 8.795], [9.11, 2.296, 12.458], [5.921, 5.667, 11.834], [2.048, 0.667, 7.968], [3.734, 3.728, 6.034], [1.366, 9.619, 9.908], [0.396, 8.59, 7.75], [4.088, 7.032, 8.445], [5.14, 9.681, 6.916], [4.251, 5.845, 7.357], [10.617, 1.732, 12.35], [5.408, 10.208, 12.672], [7.453, 4.559, 14.572], [0.068, 7.331, 9.823], [0.369, 5.752, 11.652], [7.866, 5.01, 7.645], [4.957, 4.532, 6.719], [5.914, 10.472, 8.117], [8.212, 10.471, 9.43], [1.022, 4.642, 8.608], [4.654, 8.32, 7.655], [8.451, 2.078, 10.986], [6.188, 9.047, 10.257], [7.579, 8.41, 7.946], [7.849, 2.363, 8.385], [8.938, 4.98, 13.975], [9.134, 9.117, 5.874], [10.162, 4.97, 15.05], [1.551, 3.405, 7.696], [6.912, 4.295, 9.971], [1.189, 8.236, 9.098], [7.357, 8.402, 12.436], [9.811, 6.022, 10.394], [4.741, 7.9, 12.241], [7.139, 3.821, 8.465], [3.101, 5.984, 11.894], [9.204, 5.132, 5.502], [1.847, 5.128, 11.347], [6.347, 9.361, 5.84], [3.873, 10.435, 6.242], [2.131, 4.981, 9.729], [5.96, 8.916, 11.838], [7.524, 7.031, 5.759], [1.011, 5.101, 17.538], [10.331, 1.361, 9.207], [2.306, 0.413, 6.384], [2.059, 1.484, 10.618], [7.704, 5.474, 6.097], [7.001, 9.549, 8.94], [0.225, 5.644, 5.89], [2.143, 3.384, 6.154], [7.676, 8.526, 6.321], [5.615, 3.677, 7.936], [6.231, 4.824, 5.69], [2.024, 1.841, 5.651], [5.342, 6.561, 9.523], [9.148, 3.892, 12.79], [0.423, 7.21, 5.434], [0.58, 5.734, 7.484], [1.295, 9.807, 5.719], [1.266, 4.502, 5.325], [0.193, 8.676, 6.159], [4.568, 6.31, 12.47], [8.042, 7.852, 13.805], [8.731, 1.494, 9.499], [8.193, 6.364, 10.484], [6.602, 5.82, 10.374], [2.487, 1.702, 13.398], [1.665, 2.104, 12.086], [9.577, 6.477, 22.736], [9.438, 5.027, 18.924], [7.827, 9.23, 24.509], [6.08, 7.941, 24.13], [0.718, 7.966, 20.509], [2.582, 3.957, 22.546], [4.065, 5.24, 20.973], [4.331, 1.547, 24.568], [0.936, 2.782, 20.205], [4.197, 8.036, 20.682], [10.386, 7.43, 17.142], [9.584, 2.698, 24.134], [0.829, 0.113, 23.035], [6.085, 3.949, 22.549], [0.833, 1.547, 24.563], [5.879, 5.213, 18.924], [1.546, 9.358, 16.145], [10.152, 9.809, 18.371], [9.578, 7.942, 24.128], [7.622, 5.999, 19.312], [4.325, 9.231, 24.504], [7.829, 6.789, 24.556], [3.24, 4.785, 18.689], [7.746, 6.928, 17.358], [5.382, 4.643, 16.322], [0.902, -0.042, 20.941], [7.829, 5.358, 23.03], [9.782, 9.48, 20.407], [3.908, 2.454, 19.505], [4.159, -0.023, 20.612], [5.936, 9.366, 20.47], [6.31, 10.114, 15.244], [2.455, 9.035, 20.436], [4.326, 6.791, 24.556], [4.329, 3.986, 24.502], [0.515, 6.421, 19.149], [2.64, 3.773, 20.414], [0.825, 9.232, 24.5], [4.328, 5.36, 23.03], [4.376, 6.489, 19.423], [8.01, 5.081, 20.972], [7.833, 1.545, 24.571], [4.33, 0.113, 23.042], [0.831, 3.988, 24.497], [4.812, 3.703, 18.077], [6.083, 9.2, 22.551], [2.58, 6.48, 22.732], [6.084, 2.695, 24.136], [2.582, 1.227, 22.748], [2.393, 9.901, 18.57], [6.079, 6.474, 22.739], [9.082, 7.645, 19.412], [2.577, 9.203, 22.546], [9.582, 3.952, 22.546], [2.582, 2.699, 24.132], [6.082, 1.224, 22.754], [3.061, 8.184, 16.962], [6.157, 0.401, 19.0], [9.58, 1.228, 22.75], [7.831, 0.11, 23.043], [0.903, 5.237, 20.737], [10.236, 0.69, 16.035], [4.677, 5.745, 13.987], [2.578, 7.943, 24.125], [4.987, 3.031, 14.319], [3.996, 0.679, 18.418], [0.828, 5.362, 23.024], [7.834, 3.986, 24.504], [9.573, 9.203, 22.549], [9.702, 3.66, 20.426], [6.164, 8.2, 16.528], [0.83, 6.792, 24.552], [4.403, 8.312, 15.118], [2.454, 7.322, 18.767], [3.22, 2.221, 15.185], [9.002, 8.15, 17.66], [6.887, 7.443, 14.857], [5.7, 4.507, 14.715], [8.846, 6.499, 13.42], [1.233, 5.262, 15.915], [4.709, 7.027, 17.373], [3.725, 0.236, 14.945], [7.472, 1.57, 18.606], [8.802, 1.962, 19.674], [4.509, 2.05, 16.925], [8.358, 1.506, 13.654], [0.908, 0.075, 17.092], [2.108, 1.341, 17.008], [6.644, 2.986, 18.667], [8.387, 0.317, 15.24], [6.39, 7.649, 19.586], [7.944, 9.345, 16.948], [7.856, 10.041, 20.863], [8.915, 9.073, 14.402], [4.891, 9.774, 14.347], [7.886, 1.445, 16.983], [4.65, 9.515, 17.411], [2.139, 6.681, 15.765], [2.272, 3.955, 15.472]]}, "run_times": ["melt and quench of 2 cells with the learned potential PET-MAD, 64 runs (171 atoms): 2,370 to 6,006 s each on 4 vCPUs (AMD EPYC, Intel Xeon).", "r²SCAN relaxation, 128 runs (171 atoms): 114 to 1,258 s each on 16 vCPUs (AMD EPYC, Intel Xeon).", "HSE06 single point, 3 runs (171 atoms): 1,173 to 1,382 s each on 16 vCPUs (Intel Xeon)."]}